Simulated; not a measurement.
{"formula": "Li7NbO6", "space_group": "R3", "property": "infrared spectrum", "method": {"name": "r²SCAN, from the harmonic vibrations at Γ and the Born charges", "program": "dft", "known_error": "In our tests of r²SCAN on 200 measured infrared and Raman lines of 41 crystals, half of the frequencies were within 1.6% and nine in ten within 7%, soft ones worst, but no intensity was compared with a measurement."}, "notes": ["By symmetry, the optical modes are 13A + 13E, seen in both Raman and infrared spectra.", "Only a few kinds of bond are examined in naming a mode's motion, so it may also stretch others.", "The lines are at their harmonic, transverse frequencies. Stability away from Γ wasn't calculated. Intensities are areas, averaged over directions and for a mole of the formula as it's written. A relative one has the largest as 100. Brackets give the direction of the field that is absorbed. Only the main shares of the kinetic energy are given.", "The remaining notes are on the crystal's structure and ground state.", "In a wide-gap oxide of Ti, V, Nb, Ta, Mo or W, the gap in r²SCAN is typically 0 to 15% below the measured edge of absorption, by our tests."], "caution": "Some of these results are doubtful; see the notes after them.", "structure": {"cell": {"a": 5.516, "c": 14.576}, "sites": [["Li", "3a", 0, 0, 0], ["Li", "9b", 0.0065, 0.3886, 0.4619], ["Li", "9b", 0.0151, 0.7278, 0.5645], ["Nb", "3a", 0, 0, 0.3477], ["O", "9b", 0.0486, 0.6771, 0.095], ["O", "9b", 0.0549, 0.3531, 0.932]], "relaxed_in": "r²SCAN", "starting_structure": "a calculated one from the Materials Project"}, "values": {"infrared_active_lines": 26, "strongest_line_cm-1": 304, "its_intensity_km_per_mol": 2036, "total_intensity_km_per_mol": 10259, "highest_polar_longitudinal_frequency_cm-1": 798, "lines": [{"frequency_cm-1": 187, "symmetry": "E (⊥ c)", "relative_intensity": 20, "raman_active": true, "kinetic_energy": "O 62%, Li 37%"}, {"frequency_cm-1": 229, "symmetry": "E (⊥ c)", "relative_intensity": 12, "raman_active": true, "kinetic_energy": "Li 44%, Nb 29%, O 27%"}, {"frequency_cm-1": 237, "symmetry": "A (∥ c)", "relative_intensity": 2, "raman_active": true, "kinetic_energy": "Li 61%, O 20%, Nb 20%"}, {"frequency_cm-1": 266, "symmetry": "E (⊥ c)", "relative_intensity": 0, "raman_active": true, "kinetic_energy": "Li 49%, O 46%"}, {"frequency_cm-1": 287, "symmetry": "E (⊥ c)", "relative_intensity": 32, "raman_active": true, "kinetic_energy": "Li 52%, O 41%"}, {"frequency_cm-1": 304, "symmetry": "A (∥ c)", "relative_intensity": 100, "raman_active": true, "kinetic_energy": "O 68%, Nb 19%"}, {"frequency_cm-1": 329, "symmetry": "A (∥ c)", "relative_intensity": 12, "raman_active": true, "kinetic_energy": "O 68%, Li 31%"}, {"frequency_cm-1": 340, "symmetry": "E (⊥ c)", "relative_intensity": 5, "raman_active": true, "kinetic_energy": "Li 59%, O 37%", "motion": "stretches Li–O"}, {"frequency_cm-1": 356, "symmetry": "A (∥ c)", "relative_intensity": 7, "raman_active": true, "kinetic_energy": "O 83%, Li 16%"}, {"frequency_cm-1": 389, "symmetry": "A (∥ c)", "relative_intensity": 0, "raman_active": true, "kinetic_energy": "Li 76%, O 19%", "motion": "stretches Li–O"}, {"frequency_cm-1": 391, "symmetry": "E (⊥ c)", "relative_intensity": 26, "raman_active": true, "kinetic_energy": "Li 67%, O 29%"}, {"frequency_cm-1": 425, "symmetry": "E (⊥ c)", "relative_intensity": 43, "raman_active": true, "kinetic_energy": "Li 54%, O 45%", "motion": "stretches Li–O"}, {"frequency_cm-1": 433, "symmetry": "A (∥ c)", "relative_intensity": 19, "raman_active": true, "kinetic_energy": "Li 71%, O 25%", "motion": "stretches Li–O"}, {"frequency_cm-1": 447, "symmetry": "A (∥ c)", "relative_intensity": 7, "raman_active": true, "kinetic_energy": "Li 54%, O 45%", "motion": "stretches Li–O"}, {"frequency_cm-1": 452, "symmetry": "E (⊥ c)", "relative_intensity": 7, "raman_active": true, "kinetic_energy": "O 67%, Li 32%"}, {"frequency_cm-1": 483, "symmetry": "E (⊥ c)", "relative_intensity": 9, "raman_active": true, "kinetic_energy": "Li 53%, O 46%", "motion": "stretches Li–O"}, {"frequency_cm-1": 485, "symmetry": "A (∥ c)", "relative_intensity": 0, "raman_active": true, "kinetic_energy": "Li 67%, O 30%"}, {"frequency_cm-1": 523, "symmetry": "E (⊥ c)", "relative_intensity": 98, "raman_active": true, "kinetic_energy": "O 65%, Li 35%"}, {"frequency_cm-1": 526, "symmetry": "A (∥ c)", "relative_intensity": 4, "raman_active": true, "kinetic_energy": "Li 80%, O 19%"}, {"frequency_cm-1": 540, "symmetry": "A (∥ c)", "relative_intensity": 23, "raman_active": true, "kinetic_energy": "O 66%, Li 32%", "motion": "stretches Nb–O and Li–O"}, {"frequency_cm-1": 566, "symmetry": "E (⊥ c)", "relative_intensity": 31, "raman_active": true, "kinetic_energy": "O 50%, Li 49%"}, {"frequency_cm-1": 590, "symmetry": "A (∥ c)", "relative_intensity": 3, "raman_active": true, "kinetic_energy": "Li 92%", "motion": "stretches Li–O"}, {"frequency_cm-1": 603, "symmetry": "E (⊥ c)", "relative_intensity": 29, "raman_active": true, "kinetic_energy": "Li 62%, O 33%", "motion": "stretches Li–O"}, {"frequency_cm-1": 624, "symmetry": "A (∥ c)", "relative_intensity": 0, "raman_active": true, "kinetic_energy": "Li 81%", "motion": "stretches Li–O"}, {"frequency_cm-1": 643, "symmetry": "E (⊥ c)", "relative_intensity": 10, "raman_active": true, "kinetic_energy": "Li 86%", "motion": "stretches Li–O"}, {"frequency_cm-1": 738, "symmetry": "A (∥ c)", "relative_intensity": 3, "raman_active": true, "kinetic_energy": "O 93%", "motion": "stretches Nb–O and Li–O"}]}, "ground_state": {"method": "r²SCAN", "program": "dft", "energy_above_hull_meV_per_atom": 39, "magnetic_order": "none"}, "notes_on_the_results": {"notes": ["The second strongest line, at 523 cm⁻¹, is 98% as strong as the strongest, so a small error could make them change places.", "The Born charges, as means over directions and each element's atoms, are 1.02 for Li, 5.73 for Nb and −2.15 for O. A line's dipole needn't follow from the mean Born charges, since their principal values run from 0.65 to 1.30 for Li and from −3.43 to −1.39 for O."]}, "run_times": {"this_property": ["r²SCAN DFPT Γ-point phonons, permittivity and Born charges with their ground state (14 atoms, 4×4×4 k-mesh, further k-points of its own for the field's response): 20 s on 16 vCPUs (AMD EPYC)."]}}